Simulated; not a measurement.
{"formula": "InAsSe3", "space_group": "Cmc2_1", "property": "point defect", "of": {"defect": "As on In's site"}, "method": {"name": "r²SCAN+rVV10 supercell at one k-point, searched from several starting structures in PBEsol, corrected for its size, and set against HSE06's band edges", "program": "VASP 6.6.1, with our DFT code for the band edges and the permittivity, and pydefect 0.10.1 for the correction"}, "notes": ["Charges from +2 to 0 were calculated, in a supercell of 50 atoms whose images lie 10.1 Å apart. There, at one mean-value k-point, away from Γ, VASP relaxed ten defect structures with PBEsol, and then, with r²SCAN+rVV10, the best at each charge that the defect held. A relaxation stops, often at its first step in the second functional, once it is predicted to gain under 4 meV more in the first or 8 meV in the second, and that gain is counted. One that runs out of steps may have up to 50 meV left. The size correction (after Kumagai and Oba) uses a static permittivity of 11 to 65 by axis.", "Only the nearest neighbours are listed, so longer bonds may be left out."], "caution": "Some of these results are doubtful; see the notes after them.", "values": {"host_band_gap_eV": 1.22, "stable_charges": [0], "further_charges_may_be_stable": true, "transition_levels": [], "formation_energy_with_fermi_level_at_valence_band_top_eV": {"0": 0.26}, "formation_energy_with_fermi_level_in_mid_gap_eV": 0.26, "growth_for_these_energies": {"favours_the_defect": "most", "chemical_potentials_from_elements_at_0_K_eV": {"As": -0.34, "In": -1.69}, "in_equilibrium_with": ["solid As₂Se₃ from the Materials Project", "solid In₂Se₃ (structure by analogy)"]}}, "structure": {"cell": {"a": 3.855, "b": 19.414, "c": 6.598}, "sites": [["In", "4a", 0, 0.162, 0], ["As", "4a", 0, 0.3522, 0.0001], ["Se", "4a", 0, 0.0791, 0.3424], ["Se", "4a", 0, 0.2502, 0.6535], ["Se", "4a", 0, 0.4164, 0.3236]], "relaxed_in": "r²SCAN+rVV10", "starting_structure": "a calculated one from the Alexandria database"}, "ground_state": {"method": "r²SCAN+rVV10", "program": "our DFT code", "energy_above_hull_meV_per_atom": 4, "magnetic_order": "none"}, "notes_on_the_results": {"notes": ["Aligned by the mean electrostatic potential, HSE06's valence-band top lies 0.13 eV below r²SCAN+rVV10's, and its conduction-band bottom 0.14 eV above r²SCAN+rVV10's, whose gap is 0.95 eV with the supercell's settings. Unless it is said below, a deep level stays put while those edges move, so its depth changes by that edge's shift.", "The defect is neutral at every Fermi level, with no level in the gap.", "At a charge of 0, it has 6 Se at 2.61 to 2.86 Å, where In had 6 Se at 2.72 to 2.86 Å.", "These energies put the crystal 4 meV per atom above its competing phases of other formulas, which is within the functional's error, so it is taken as level with them, which narrows the chemical potentials' range or fixes them.", "No run was made at a negative charge, since the search stops where PBEsol shows no level of the defect's own for more electrons, so such a state isn't ruled out.", "The remaining notes are on the crystal's structure and ground state.", "The crystal's relaxation moved far from the starting structure.", "At its size, the gap in r²SCAN+rVV10 is typically 20 to 40% too narrow, by our tests, and can be under half the real one."], "on_the_method": {"known_error": "This sort of defect wasn't checked systematically, but donors' levels deeper than 0.1 eV were 0.4 eV from measured ones on average, and anion vacancies' 0.6 eV; formation energies were 0.5 eV off for Schottky and Frenkel pairs, nearly all in halides, and a like calculation of neutral oxygen vacancies was 0.8 eV off."}}, "run_times": {"this_property": ["Our DFT code, r²SCAN single point, 2 runs (10 atoms): 11 s (36 k-points) and 25 s (144 k-points) on 4 vCPUs (AMD EPYC).", "Our DFT code, r²SCAN single point with band energies, 3 runs (10 atoms, 36 k-points): from 12 s (bands at 35 k-points) to 18 s (bands at 66 k-points) on 4 vCPUs (AMD EPYC), summing to 42 s.", "Our DFT code, HSE06 single point with band energies (10 atoms, 80 k-points, bands at 6 k-points): 5.1 min on 16 vCPUs (Intel Xeon).", "Our DFT code, r²SCAN single point with band energies (10 atoms, 135 k-points, bands at 4 k-points): 14 s on 4 vCPUs (Intel Xeon).", "Our DFT code, r²SCAN DFPT Γ-point phonons, permittivity and Born charges with their ground state (10 atoms, 135 k-points, 600-point k-mesh for the density and further k-points of its own for the field's response): 2.2 min on 16 vCPUs (Intel Xeon).", "pydefect, finite-size charge corrections, 5 runs: 2 to 3 s each on 4 vCPUs (AMD EPYC), summing to 12 s.", "Its runs, timed or not, include those on the perfect crystal, and any on an element, but not those behind its hull of competing phases."]}}